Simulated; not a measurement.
{"series": "Core levels of the products of the adsorption of the metal carbonyls on bare C54-TiSi₂(001)", "what_changes": "the metal", "about": "These values are gathered from the members' own records, and the series may have further members that aren't given here. A pair of members is compared in the methods that have both. The methods disagree on it if two put it in opposite orders, each by more than any stated margin, and it's otherwise too close to tell if one is within that margin. Signs are counted likewise. A percentage is null where the mean size is within the margin. Agreement between methods doesn't show that they're right.", "quantities": [{"quantity": "O 1s binding energy from the Fermi level, in eV", "methods_and_checks": ["Plane-wave PAW DFT in VASP 6.6.1, as the difference of total energies with and without a core hole, corrected on a surface for the hole's periodic images. Each functional takes the same structure, which r²SCAN+rVV10 in our DFT code relaxed, mostly from a learned potential's proposal. Each element's binding energies are tied to one measured line, so the functionals' agreement on their size shows little, and it's their changes between members that test them. The runs have a frozen core, and on our test molecules r²SCAN's 2p shifts of Al, Si, P and S were on average 6 to 7% larger than all-electron PySCF's, by up to 0.6 eV, and some metals' were off by as large a share or more. A small shift whose initial- and final-state parts nearly cancel can be off by a larger one. A member with unlike atoms of an element gives the sort that its note names. Unless the quantity names an element, that atom can be of another element from one member to the next, as the one that binds comes first. Outside metals each face has its own zero, its vacuum level, so a change of binding energy between faces includes that of their potentials, and spectra wouldn't show it as it stands. Members can differ in their site and coverage, and their own records have the known errors."], "members": [{"member": "Mo(CO)6", "note": "1s of O, bonded to 2 Si and Ti of the surface; its sort is unchecked against measurements", "r²SCAN": 531.48, "RPBE": 531.36, "PBEsol": 531.55}, {"member": "W(CO)6", "note": "1s of O, bonded to 2 Si and Ti of the surface; its sort is unchecked against measurements", "r²SCAN": 531.31, "RPBE": 531.22, "PBEsol": 531.41}], "agreement": {"margin": 0.1, "all methods": {"on_each_member's_sign": {"agree": 2, "disagree": 0}, "on_each_pair's_order": {"agree": 1, "disagree": 0}}, "RPBE against r²SCAN": {"on_each_member's_sign": {"agree": 2, "disagree": 0}, "on_each_pair's_order": {"agree": 1, "disagree": 0}, "mean_difference": -0.105, "mean_absolute_difference_as_percent_of_the_mean_size": 0.0, "mean_absolute_difference_in_changes_between_members_as_percent_of_their_mean_size": 17.6}, "PBEsol against r²SCAN": {"on_each_member's_sign": {"agree": 2, "disagree": 0}, "on_each_pair's_order": {"agree": 1, "disagree": 0}, "mean_difference": 0.085, "mean_absolute_difference_as_percent_of_the_mean_size": 0.0, "mean_absolute_difference_in_changes_between_members_as_percent_of_their_mean_size": 17.6}}}, {"quantity": "C 1s binding energy from the Fermi level, in eV", "methods_and_checks": ["Plane-wave PAW DFT in VASP 6.6.1, as the difference of total energies with and without a core hole, corrected on a surface for the hole's periodic images. Each functional takes the same structure, which r²SCAN+rVV10 in our DFT code relaxed, mostly from a learned potential's proposal. Each element's binding energies are tied to one measured line, so the functionals' agreement on their size shows little, and it's their changes between members that test them. The runs have a frozen core, and on our test molecules r²SCAN's 2p shifts of Al, Si, P and S were on average 6 to 7% larger than all-electron PySCF's, by up to 0.6 eV, and some metals' were off by as large a share or more. A small shift whose initial- and final-state parts nearly cancel can be off by a larger one. A member with unlike atoms of an element gives the sort that its note names. Unless the quantity names an element, that atom can be of another element from one member to the next, as the one that binds comes first. Outside metals each face has its own zero, its vacuum level, so a change of binding energy between faces includes that of their potentials, and spectra wouldn't show it as it stands. Members can differ in their site and coverage, and their own records have the known errors."], "members": [{"member": "Mo(CO)6", "note": "", "r²SCAN": 282.76, "RPBE": 282.88, "PBEsol": 283.12}, {"member": "W(CO)6", "note": "1s of C in C6O5W, bonded to W, and to 2 Si and 2 Ti of the surface; its sort is unchecked against measurements", "r²SCAN": 282.72, "RPBE": 282.84, "PBEsol": 283.08}], "agreement": {"margin": 0.1, "all methods": {"on_each_member's_sign": {"agree": 2, "disagree": 0}, "on_each_pair's_order": {"agree": 0, "disagree": 0, "too_close_to_tell": 1}}, "RPBE against r²SCAN": {"on_each_member's_sign": {"agree": 2, "disagree": 0}, "on_each_pair's_order": {"agree": 0, "disagree": 0, "too_close_to_tell": 1}, "mean_difference": 0.12, "mean_absolute_difference_as_percent_of_the_mean_size": 0.0, "mean_absolute_difference_in_changes_between_members_as_percent_of_their_mean_size": null}, "PBEsol against r²SCAN": {"on_each_member's_sign": {"agree": 2, "disagree": 0}, "on_each_pair's_order": {"agree": 0, "disagree": 0, "too_close_to_tell": 1}, "mean_difference": 0.36, "mean_absolute_difference_as_percent_of_the_mean_size": 0.1, "mean_absolute_difference_in_changes_between_members_as_percent_of_their_mean_size": null}}}, {"quantity": "shift from the substrate's own line, of a surface atom that the species has changed, in eV", "methods_and_checks": ["Plane-wave PAW DFT in VASP 6.6.1, as the difference of total energies with and without a core hole, corrected on a surface for the hole's periodic images. Each functional takes the same structure, which r²SCAN+rVV10 in our DFT code relaxed, mostly from a learned potential's proposal. Each element's binding energies are tied to one measured line, so the functionals' agreement on their size shows little, and it's their changes between members that test them. The runs have a frozen core, and on our test molecules r²SCAN's 2p shifts of Al, Si, P and S were on average 6 to 7% larger than all-electron PySCF's, by up to 0.6 eV, and some metals' were off by as large a share or more. A small shift whose initial- and final-state parts nearly cancel can be off by a larger one. A member with unlike atoms of an element gives the sort that its note names. Unless the quantity names an element, that atom can be of another element from one member to the next, as the one that binds comes first. Outside metals each face has its own zero, its vacuum level, so a change of binding energy between faces includes that of their potentials, and spectra wouldn't show it as it stands. Members can differ in their site and coverage, and their own records have the known errors."], "members": [{"member": "Mo(CO)6", "note": "2p3/2 of surface Ti bonded to 6 Si, and to O of the species; its sort is unchecked against measurements", "r²SCAN": 0.42, "RPBE": 0.41, "PBEsol": 0.42}, {"member": "W(CO)6", "note": "2p3/2 of surface Ti bonded to 7 Si, and to O of the species; its sort is unchecked against measurements", "r²SCAN": 0.47, "RPBE": 0.45, "PBEsol": 0.45}], "agreement": {"margin": 0.1, "all methods": {"on_each_member's_sign": {"agree": 2, "disagree": 0}, "on_each_pair's_order": {"agree": 0, "disagree": 0, "too_close_to_tell": 1}}, "RPBE against r²SCAN": {"on_each_member's_sign": {"agree": 2, "disagree": 0}, "on_each_pair's_order": {"agree": 0, "disagree": 0, "too_close_to_tell": 1}, "mean_difference": -0.015, "mean_absolute_difference_as_percent_of_the_mean_size": 3.4, "mean_absolute_difference_in_changes_between_members_as_percent_of_their_mean_size": null}, "PBEsol against r²SCAN": {"on_each_member's_sign": {"agree": 2, "disagree": 0}, "on_each_pair's_order": {"agree": 0, "disagree": 0, "too_close_to_tell": 1}, "mean_difference": -0.01, "mean_absolute_difference_as_percent_of_the_mean_size": 2.2, "mean_absolute_difference_in_changes_between_members_as_percent_of_their_mean_size": null}}}]}